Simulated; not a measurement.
{"formula": "LaPd2Si2", "space_group": "P4/nmm", "property": "orbital make-up of the electronic states", "method": {"name": "r²SCAN, with Löwdin's projections of the states", "program": "our DFT code", "known_error": "In our tests on 61 crystals, our DFT code and VASP agreed within 0.05 eV on a centre and 1 point on a share nine times in ten, but another choice of orbitals often changes a share by 10 to 60% of itself, and typically moves a centre by 0.1 eV, or by 0.3 for an early metal's d and 0.7 for a metal's p."}, "notes": ["Our DFT code projects the states on free atoms' orbitals, made orthogonal by Löwdin's method, and our own script averages over energy, so counts and shares are approximate.", "A shell's centre is the mean energy of the middle 80% of its filled states, over all its element's atoms, and its marks are the means around their 10% and 90% points. Its count includes its share of the bonds, so a formally empty shell has one too.", "Energies are from the Fermi level, and states are counted down to −12 eV, or −17 for La 5d and Si 3p. A shell may have gaps between its marks, so its centre is a mean and needn't be a level. Weight in a distant band can pull a mark far out, and the centre too.", "Densities of states are of both spins, and are converged to about 5%, except beside narrow peaks and in dips. Those at the Fermi level are averaged over about 0.1 eV, so beside a steep edge they take in its tail.", "The rest of the states lies in shells that aren't named, such as most elements' outer s, or in no orbital, as between the atoms. Most metals' empty p shells aren't projected on, so their neighbours' counts and shares take in part of that weight.", "The d shell of La is wide enough to take in part of the neighbours' states, so its weight in the filled states and at the Fermi level can be too high.", "The f shell of La is empty in the free atom, so its count is mixed in from other states, and its weight in the filled states and at the Fermi level depends much on the projection."], "structure": {"origin_choice": 2, "cell": {"a": 4.292, "c": 9.968}, "sites": [["La", "2c", 0.25, 0.25, 0.2549], ["Pd", "2a", 0.75, 0.25, 0], ["Pd", "2c", 0.25, 0.25, 0.6208], ["Si", "2b", 0.75, 0.25, 0.5], ["Si", "2c", 0.25, 0.25, 0.8725]], "relaxed_in": "r²SCAN", "starting_structure": "a calculated one from the Alexandria database"}, "values": {"filled_shells": {"La 5d": {"electrons_per_atom": 2.2, "centre_eV": -2.62, "lower_mark_eV": -7.7, "upper_mark_eV": -0.3}, "La 4f": {"electrons_per_atom": 0.2, "centre_eV": -2.12, "lower_mark_eV": -5.7, "upper_mark_eV": -0.2}, "Pd 4d": {"electrons_per_atom": 9.2, "centre_eV": -3.96, "lower_mark_eV": -5.6, "upper_mark_eV": -2.2}, "Si 3p": {"electrons_per_atom": 2.8, "centre_eV": -3.25, "lower_mark_eV": -6.4, "upper_mark_eV": -0.5}}, "states_at_the_fermi_level_per_eV_per_atom": 0.5, "mean_states_per_eV_per_atom_in_ranges_from_the_fermi_level": {"−1.5 to 0 eV": 0.54, "−0.3 to 0 eV": 0.51, "0 to 0.3 eV": 0.47, "0 to 1.5 eV": 0.36}, "shares_at_the_fermi_level_percent": {"Si 3p": 36, "La 5d": 30, "Pd 4d": 21, "La 4f": 3, "the rest": 9}, "states_at_the_fermi_level_per_eV_per_atom_of_its_element": {"La 5d": 0.76, "La 4f": 0.083, "Pd 4d": 0.27, "Si 3p": 0.45}}, "ground_state": {"method": "r²SCAN", "program": "our DFT code", "energy_above_hull_meV_per_atom": 22, "magnetic_order": "none"}, "notes_on_the_results": {"notes": ["Within 1.5 eV of the Fermi level the density of states, per eV and atom and averaged over about 0.1 eV, is highest (0.73) at −0.70 eV. It stays above half of that from −2.28 to +0.62 eV, which reaches beyond those 1.5 eV. Within 1.5 eV of the Fermi level it is lowest (0.23) at the upper end of that range.", "The remaining notes are on the crystal's structure and ground state.", "The crystal lies 22 meV per atom above another structure of this formula, a measured one (COD 1539730) in space group I4/mmm."]}, "run_times": {"this_property": ["Our DFT code, r²SCAN single point with density of states (10 atoms, 256 k-points, 1,575-point k-mesh for the density of states): 12 s on 16 vCPUs (AMD EPYC)."]}}